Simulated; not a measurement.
{"formula": "AgVO3·H2O", "space_group": "Pnma", "property": "electric field gradients and quadrupole couplings", "method": {"name": "r²SCAN+rVV10", "program": "dft", "known_error": "In our tests on 74 crystals, 83 quadrupole couplings of various elements lay typically 10% from the measured ones, and within 25% four times in five, though small ones can be far off."}, "notes": ["The gradients are for atoms at rest. Vzz is the tensor's principal value of largest size. A coupling is the size of eQVzz/h, for the isotope's tabulated quadrupole moment Q (Stone, IAEA, INDC(NDS)-0833, 2021). A site's number counts its element's sites in the structure's order.", "Our tests had no ²H. Where water or a CH₃, NH₃ or NH₄ group turns, a measured coupling is an average, and can be far smaller.", "The remaining notes are on the crystal's structure and ground state.", "r²SCAN+rVV10 puts Cu's and Ag's filled d levels too high, so such a compound's gap is typically 0.8 to 1.5 eV too narrow, and can close."], "structure": {"cell": {"a": 6.565, "b": 3.69, "c": 15.382}, "sites": [["Ag", "4c", 0.0862, 0.25, 0.0941], ["V", "4c", 0.3804, 0.25, 0.9387], ["O", "4c", 0.0842, 0.25, 0.4685], ["O", "4c", 0.1243, 0.25, 0.9453], ["O", "4c", 0.1994, 0.25, 0.2281], ["O", "4c", 0.4513, 0.25, 0.8372], ["H", "8d", 0.1427, 0.0449, 0.2607]], "relaxed_in": "r²SCAN+rVV10", "starting_structure": "a calculated one from the Materials Project"}, "values": {"sites": {"Ag": {"Vzz_1e21_V_per_m2": -12.0, "asymmetry": 0.4}, "V": {"Vzz_1e21_V_per_m2": 3.56, "asymmetry": 0.41, "Vzz_axis": "along b", "isotope": "51V", "quadrupole_coupling_size_MHz": 4.47, "highest_NQR_line_MHz": 0.942}, "O1": {"Vzz_1e21_V_per_m2": -4.57, "asymmetry": 0.78, "isotope": "17O", "quadrupole_coupling_size_MHz": 2.83, "highest_NQR_line_MHz": 0.776}, "O2": {"Vzz_1e21_V_per_m2": 2.18, "asymmetry": 0.38, "isotope": "17O", "quadrupole_coupling_size_MHz": 1.35, "highest_NQR_line_MHz": 0.395}, "O3": {"Vzz_1e21_V_per_m2": -11.7, "asymmetry": 0.75, "isotope": "17O", "quadrupole_coupling_size_MHz": 7.26, "highest_NQR_line_MHz": 2.0}, "O4": {"Vzz_1e21_V_per_m2": -2.79, "asymmetry": 0.76, "isotope": "17O", "quadrupole_coupling_size_MHz": 1.73, "highest_NQR_line_MHz": 0.476}, "H": {"Vzz_1e21_V_per_m2": 3.45, "asymmetry": 0.12, "isotope": "2H", "quadrupole_coupling_size_MHz": 0.239, "highest_NQR_line_MHz": 0.186}}}, "ground_state": {"method": "r²SCAN+rVV10", "program": "dft", "energy_above_hull_meV_per_atom": 57, "magnetic_order": "none"}, "notes_on_the_results": {"notes": ["By Löwdin's projections, V's d orbitals hold 3.26 electrons, and dxy + dx²−y² − (dxz + dyz)/2 − dz² is +0.21, with z along the axis of Vzz. These counts move charge from anions to cations, so they compare only between sites with like neighbours, and to about 0.03 electron. A positive imbalance makes Vzz more positive, but uneven p orbitals, which aren't counted, often outweigh it."]}, "run_times": {"this_property": ["r²SCAN+rVV10 single point with electric field gradients (32 atoms, 108 k-points): 13 s on 16 vCPUs (AMD EPYC).", "r²SCAN+rVV10 single point (32 atoms, 108 k-points): 16 s on 16 vCPUs (AMD EPYC).", "Together these used 7.7 vCPU-minutes."]}}